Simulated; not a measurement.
{"formula": "ZrPd4In3", "space_group": "P4/mmm", "property": "relaxed structure and formation energy", "method": {"name": "r²SCAN", "program": "dft", "known_error": "On alloys and other crystals with few anions or none in our tests, it missed measured formation enthalpies by 0.05 eV per atom and volumes by 1.5% on average. Its competing phases and elements may have used any of our builds. Put on one zero, their energies agreed within 0.13 meV per atom in nine of ten, but about one magnetic run in fifty ended in another state."}, "notes": ["A learned potential took the relaxation's first steps, and DFT finished it. No distortion of lower symmetry was looked for, except any that an order of spins or orbitals brings, so the crystal may be unstable against one.", "The hull is built from a list of measured and predicted phases of these elements, in the same method. Most of those were relaxed by a learned potential and then loosely by DFT, which in a few left the potential's cell as it was.", "In our tests the cohesive energies of 22 transition metals missed by 0.4 eV per atom on average, and a compound carries its elements' errors in proportion.", "The states at the Fermi level are averaged over about 0.1 eV.", "A label such as In1 counts that element's sites, in the structure's order.", "The formation energy is relative to ω-Zr (lower in r²SCAN than its usual form), fcc Pd (ferromagnetic in r²SCAN, unlike the real metal; the moments lower that metal by about 10 meV per Pd atom) and tetragonal In.", "Our list of phases has no other structure of this formula, so none was compared."], "structure": {"cell": {"a": 4.649, "c": 6.554}, "sites": [["Zr", "1a", 0, 0, 0], ["Pd", "4i", 0, 0.5, 0.2472], ["In", "1b", 0, 0, 0.5], ["In", "1c", 0.5, 0.5, 0], ["In", "1d", 0.5, 0.5, 0.5]], "relaxed_in": "r²SCAN", "before_relaxation": {"source": "a calculated one from the Alexandria database", "space_group": "P4/mmm", "cell": {"a": 4.692, "c": 6.601}, "sites": [["Zr", "1a", 0, 0, 0], ["Pd", "4i", 0, 0.5, 0.2477], ["In", "1b", 0, 0, 0.5], ["In", "1c", 0.5, 0.5, 0], ["In", "1d", 0.5, 0.5, 0.5]]}}, "values": {"formation_energy_eV_per_atom": -0.638, "energy_above_hull_meV_per_atom": 35, "cohesive_energy_eV_per_atom": 4.3, "band_gap_eV": 0.0, "states_at_fermi_level_per_eV_per_atom": 0.45, "unenhanced_sommerfeld_coefficient_mJ_per_K2_per_mol_of_atoms": 1.07, "density_g_per_cm3": 10.1, "volume_Å3_per_atom": 17.7, "magnetic_order": "none", "dimensions_of_bonding": 3, "is_polar": false, "nearest_neighbours_Å": {"Pd–In": 2.83, "Zr–Pd": 2.83}, "neighbours": {"Zr": "8 Pd at 2.83 Å and 6 In (2 at 3.28 and 4 at 3.29 Å)", "Pd": "2 Zr at 2.83 Å, 6 In (2 at 2.83 and 4 at 2.85 Å) and 6 Pd (1 at 3.24, 4 at 3.29 and 1 at 3.31 Å)", "In1": "8 Pd at 2.85 Å, 2 Zr at 3.28 Å and 4 In at 3.29 Å", "In2": "8 Pd at 2.83 Å, 2 In at 3.28 Å and 4 Zr at 3.29 Å", "In3": "8 Pd at 2.85 Å and 6 In (2 at 3.28 and 4 at 3.29 Å)"}, "lowest_mixture_of_other_formulas": [{"formula": "Pd2In3", "space_group": "P-3m1", "share_of_atoms": 0.5, "formation_energy_eV_per_atom": -0.556, "structure_is_from": "the Materials Project"}, {"formula": "Pd2ZrIn", "space_group": "Fm-3m", "share_of_atoms": 0.3, "formation_energy_eV_per_atom": -0.752, "structure_is_from": "the Materials Project"}, {"formula": "ZrPd3", "space_group": "P6_3/mmc", "share_of_atoms": 0.2, "formation_energy_eV_per_atom": -0.847, "structure_is_from": "the Materials Project"}], "energy_above_that_mixture_meV_per_atom": 35}, "notes_on_the_results": {"notes": ["No lower state came from starting with parallel or opposed spins."]}, "run_times": {"relaxation_and_ground_state": ["The learned potential PET-MAD, first guess at the structure, which DFT may not use (8 atoms): 16 s on 4 vCPUs (AMD EPYC).", "r²SCAN single point, 10 runs: from 7 s (8 atoms, 216 k-points, light settings) to 28 s (16 atoms, 128 k-points, spin-polarised, light settings) on 4 vCPUs (AMD EPYC), summing to 2.5 min.", "r²SCAN single point (16 atoms, 108 k-points, spin-polarised, light settings): 9 s on 16 vCPUs (AMD EPYC).", "r²SCAN relaxation (8 atoms, 256 k-points, 5 steps): 16 s on 4 vCPUs (AMD EPYC).", "r²SCAN relaxation (8 atoms, 640 k-points, 5 steps): 11 s on 16 vCPUs (AMD EPYC).", "r²SCAN single point with band energies (8 atoms, 294 k-points, bands at 157 k-points): 18 s on 4 vCPUs (AMD EPYC).", "Together these used 18 vCPU-minutes."]}}